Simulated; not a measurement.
{"title": "Zr dissolved in RuAl", "series": ["Guests in RuAl, on the Al site", "Guests in RuAl, on the Ru site", "Zr in intermetallic compounds, on a host atom's site"], "method": "Plane-wave PAW DFT in our DFT code, in a neutral periodic cell of the ideal crystal, of fixed size, at 0 K, with no zero-point energy or spin–orbit coupling. The learned potential PET-MAD-S 1.6 proposed starting structures, and gives none of the values. r²SCAN relaxed them with quicker settings: a 2×2×2 k-mesh, a smearing of 0.2 eV, coarser grids, larger cores for a host's late metals, and plane waves that fade out around 390 eV. r²SCAN's energies are single points at those structures, on a 5×5×5 mesh (interpolated from a coarser one) with that cutoff at 450 eV and a search for lower electronic and magnetic states, and are extrapolated from a smearing of 0.1 eV to none. PBEsol, RPBE and optB86b-vdW gave single points on the coarse mesh, with spin only where r²SCAN has moments and with those structures stretched to each one's own lattice, and take r²SCAN's correction for the mesh. As a second code, VASP repeated r²SCAN's single points on the coarse mesh, at 600 eV and with its own PAW datasets, and takes the same correction. It's left out where its run seems to have lost the guest's moment, or didn't converge.", "definitions": "A solution energy is that of putting one guest atom in the crystal, and is positive where that costs energy. The guest comes from hexagonal close-packed Zr. A removed host atom goes to a reservoir at either of two limits. Each is where the host meets that pure element (hexagonal close-packed Ru; face-centred cubic Al) or, if that comes first, where the other element's vacancies cost nothing. Each method has its own limits, which are named as in r²SCAN. These are outer bounds, which ignore antisites, the host's other compounds and any that the guest would form. A relaxation volume is by how much the defect would swell a free crystal, from the cell's pressure. The strain energy is roughly what that swelling would take off the solution energy, and hasn't been taken off. A route's highest saddle includes the making of any vacancy, and so is its activation energy in equilibrium, along its easiest direction. Routes and sites that aren't listed aren't compared, and may be lower.", "known_errors": "These solution energies haven't been checked against measurements. In compounds, activation energies were on average 51% off the measured ones, and 9 of 10 were too high. That misses our mark for the values. In tests, a final mesh 1.6 times as dense moved 9 solution energies by 0.03 eV on average (0.9% of their size, and 0.06 eV at most). Cells of twice the size moved 15 solution energies by 0.05 eV on average (1.4% of their size, and 0.19 eV at most). VASP in our DFT code's place moved 9 solution energies by 0.01 eV on average (0.3% of their size, and 0.03 eV at most).", "doubts": ["Some of these results are doubtful; see the notes after them."], "host": {"name": "RuAl", "structure": "CsCl type", "space_group": "Pm-3m (221)", "r²SCAN lattice constants, Å": [2.983, 2.983, 2.983], "r²SCAN bulk modulus, GPa": 220, "supercell": "108 sites, at least 12.66 Å from their images", "formation energy, eV per atom": {"r²SCAN": -0.71, "PBEsol": -0.63, "RPBE": -0.63, "optB86b-vdW": -0.63, "r²SCAN in VASP": -0.72}, "r²SCAN mean Bader charges, e": {"Ru": -2.12, "Al": 2.12}, "r²SCAN chemical potentials, in eV from the pure elements'": {"Ru-rich": {"Ru": 0.0, "Al": -1.42}, "Al-rich": {"Ru": -1.42, "Al": 0.0}}}, "sites": {"on the Ru site": {"solution energy, eV": {"against pure Ru": {"r²SCAN": 0.38, "PBEsol": 0.49, "RPBE": 0.41, "optB86b-vdW": 0.4, "r²SCAN in VASP": 0.38}, "Ru-rich": {"r²SCAN": 0.38, "PBEsol": 0.49, "RPBE": 0.41, "optB86b-vdW": 0.4, "r²SCAN in VASP": 0.38}, "Al-rich": {"r²SCAN": -1.04, "PBEsol": -0.76, "RPBE": -0.86, "optB86b-vdW": -0.86, "r²SCAN in VASP": -1.05}}, "agreement": "r²SCAN, PBEsol, RPBE and optB86b-vdW put its value against pure Ru from 0.38 to 0.49 eV, a spread of 29% of r²SCAN's value.", "in r²SCAN": {"guest's nearest atoms' distances, Å": {"Al": [2.8, 2.8, 2.8, 2.8, 2.8, 2.8, 2.8, 2.8], "Ru": [2.86, 2.86, 2.86, 2.86, 2.87, 2.87]}, "guest's Bader charge, e": 1.31, "guest's Bader volume, Å³": 13.1, "guest's moment, μB": 0.0, "relaxation volume, Å³": 10.8, "those distances in the perfect crystal, Å": {"Al": [2.58, 2.58, 2.58, 2.58, 2.58, 2.58, 2.58, 2.58], "Ru": [2.98, 2.98, 2.98, 2.98, 2.98, 2.98]}, "guest's distance from the site, Å": 0.0, "largest move of a host atom, Å": 0.21, "strain energy of the fixed cell, eV": 0.06, "atoms around the guest (x y z from it, Å)": "Al 1.61 -1.61 1.62; Al -1.61 -1.61 1.62; Al 1.61 -1.61 -1.62; Al 1.61 1.61 -1.62; Al -1.61 1.61 -1.62; Al -1.61 1.61 1.62; Al 1.61 1.61 1.62; Al -1.61 -1.61 -1.62; Ru 2.86 0.00 0.00; Ru 0.00 2.86 0.00; Ru -2.86 0.00 0.00; Ru 0.00 -2.86 0.00; Ru 0.00 0.00 -2.87; Ru 0.00 0.00 2.87"}}, "on the Al site": {"solution energy, eV": {"against pure Al": {"r²SCAN": -0.01, "PBEsol": -0.02, "RPBE": -0.03, "optB86b-vdW": -0.08, "r²SCAN in VASP": 0.0}, "Ru-rich": {"r²SCAN": -1.43, "PBEsol": -1.28, "RPBE": -1.3, "optB86b-vdW": -1.34, "r²SCAN in VASP": -1.43}, "Al-rich": {"r²SCAN": -0.01, "PBEsol": -0.02, "RPBE": -0.03, "optB86b-vdW": -0.08, "r²SCAN in VASP": 0.0}}, "agreement": "r²SCAN, PBEsol, RPBE and optB86b-vdW put its value against pure Al from -0.08 to -0.01 eV.", "in r²SCAN": {"guest's nearest atoms' distances, Å": {"Ru": [2.66, 2.66, 2.66, 2.66, 2.66, 2.66, 2.66, 2.66], "Al": [3.0, 3.0, 3.0, 3.0, 3.01, 3.01]}, "guest's Bader charge, e": 1.59, "guest's Bader volume, Å³": 11.3, "guest's moment, μB": 0.0, "relaxation volume, Å³": 8.7, "those distances in the perfect crystal, Å": {"Ru": [2.58, 2.58, 2.58, 2.58, 2.58, 2.58, 2.58, 2.58], "Al": [2.98, 2.98, 2.98, 2.98, 2.98, 2.98]}, "guest's distance from the site, Å": 0.0, "largest move of a host atom, Å": 0.08, "strain energy of the fixed cell, eV": 0.04, "atoms around the guest (x y z from it, Å)": "Ru 1.54 -1.53 1.54; Ru -1.54 -1.53 1.54; Ru 1.54 -1.54 -1.54; Ru 1.53 1.54 -1.54; Ru -1.54 -1.53 -1.54; Ru -1.54 1.54 1.54; Ru 1.54 1.54 1.54; Ru -1.54 1.54 -1.54; Al 3.00 0.00 0.00; Al 0.00 -3.00 0.00; Al -3.00 0.00 0.00; Al 0.00 3.00 0.00; Al 0.00 0.00 3.01; Al 0.00 0.00 -3.01"}}}, "compared": {"Ru-rich": {"lowest of these sites": {"r²SCAN": "Al site", "PBEsol": "Al site", "RPBE": "Al site", "optB86b-vdW": "Al site", "r²SCAN in VASP": "Al site"}, "each route's highest saddle over the guest on its lowest site, eV": {"by Ru vacancies": {"r²SCAN": 5.7, "PBEsol": 5.74, "RPBE": 5.32, "optB86b-vdW": 5.52, "r²SCAN in VASP": 5.7}, "by Al vacancies": {"r²SCAN": 5.65, "PBEsol": 5.71, "RPBE": 5.15, "optB86b-vdW": 5.4, "r²SCAN in VASP": 5.68}}, "lowest of these routes": {"r²SCAN": "by Al vacancies", "PBEsol": "by Al vacancies", "RPBE": "by Al vacancies", "optB86b-vdW": "by Al vacancies", "r²SCAN in VASP": "by Al vacancies"}}, "Al-rich": {"lowest of these sites": {"r²SCAN": "Ru site", "PBEsol": "Ru site", "RPBE": "Ru site", "optB86b-vdW": "Ru site", "r²SCAN in VASP": "Ru site"}, "each route's highest saddle over the guest on its lowest site, or in a pair with a vacancy where that lies lower, eV": {"by Ru vacancies": {"PBEsol": 2.72, "RPBE": 2.36, "optB86b-vdW": 2.52, "r²SCAN in VASP": 2.54}, "by Al vacancies": {"r²SCAN": 8.21, "PBEsol": 7.7, "RPBE": 7.27, "optB86b-vdW": 7.43, "r²SCAN in VASP": 8.24}}, "such a pair's depth under the lowest site, with its vacancy paid for and with no clusters, eV": {"on Ru sites": {"r²SCAN": 0.1, "PBEsol": -0.07, "RPBE": 0.02, "optB86b-vdW": -0.06, "r²SCAN in VASP": 0.08}}, "lowest of these routes": {"r²SCAN": "by Ru vacancies", "PBEsol": "by Ru vacancies", "RPBE": "by Ru vacancies", "optB86b-vdW": "by Ru vacancies", "r²SCAN in VASP": "by Ru vacancies"}}}, "notes_on_the_results": {"doubts": ["The route by Ru vacancies has doubts, which its own record lists.", "The route by Al vacancies has doubts, which its own record lists."]}, "run_times": ["r²SCAN relaxation of the perfect supercell, in our DFT code (108 atoms): 33 s on 16 vCPUs (AMD EPYC).", "r²SCAN single points at the full cutoff, on the fine mesh with a search for lower electronic states, and on the coarse mesh, in our DFT code, 3 runs (108 atoms): 963 to 1,380 s each on 16 vCPUs (AMD EPYC, Intel Xeon).", "single points in PBEsol, RPBE, optB86b-vdW, in our DFT code, 3 runs (108 atoms): 70 to 166 s each on 8 vCPUs (AMD EPYC).", "relaxations of a reference crystal or molecule in each functional, in our DFT code, 8 runs (1 to 2 atoms): 5 to 15 s each on 8 vCPUs (AMD EPYC).", "a search for single sites' forms with the learned potential PET-MAD-S 1.6, which only proposes structures, 2 runs (108 atoms): 83 to 87 s each on 4 vCPUs (AMD EPYC).", "r²SCAN relaxations of one site, in our DFT code, 2 runs (108 atoms): 67 to 140 s each on 8 vCPUs (AMD EPYC, Intel Xeon)."]}